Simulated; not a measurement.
{"formula": "Ba3Pb2ThO9", "space_group": "P-3m1", "property": "Bader charges", "method": {"name": "r²SCAN, with Bader's analysis of the density", "program": "our DFT code", "known_error": "In our tests on over 100 crystals, our DFT code's and VASP's mean charges of an element differed by 0.01 e in the median, and by about 0.3 e at most, in perchlorates, where our DFT code's match a calculation with all the electrons."}, "notes": ["A Bader charge is not an oxidation state: in a salt it's usually smaller, and in an alloy it also counts how the atoms share the space.", "Our own script averages the atoms' charges, and gives any maximum of the density on a bond between two like atoms of a non-metal or metalloid to those atoms.", "The values leave out spin–orbit coupling.", "The remaining notes are on the crystal's structure and ground state.", "The gap in r²SCAN is typically 20 to 30% too narrow, by our tests."], "values": {"mean_charges_e": {"Ba": 1.6, "Pb": 2.13, "Th": 2.69, "O": -1.31}, "mean_basin_volumes_Å3": {"Ba": 24.8, "Pb": 13.2, "Th": 17.0, "O": 15.0}}, "structure": {"cell": {"a": 6.166, "c": 7.681}, "sites": [["Ba", "1a", 0, 0, 0], ["Ba", "2d", "1/3", "2/3", 0.3013], ["Pb", "2d", "1/3", "2/3", 0.8339], ["Th", "1b", 0, 0, 0.5], ["O", "3e", 0.5, 0, 0], ["O", "6i", 0.1678, 0.8322, 0.6791]], "relaxed_in": "r²SCAN", "starting_structure": "a calculated one from the Alexandria database"}, "ground_state": {"method": "r²SCAN", "program": "our DFT code", "energy_above_hull_meV_per_atom": 36, "magnetic_order": "none"}, "run_times": {"this_property": ["Our DFT code, r²SCAN single point with Bader charges (15 atoms, 144 k-points): 20 s on 4 vCPUs (Intel Xeon)."]}}